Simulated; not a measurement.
{"step": "a step that breaks Ga136–O153, Ga138–F267, Ga149–O152 and O259–H268 and forms Ga136–F267 and H155–H268, which the search gave in place of Ga• + HF → Ga–F + H", "site": "a dangling bond on Ga, backed by three N", "place": "0.7 Å into the GaN from interface 1, the Ga face, (0001), of GaN under SiO₂", "stack": "SiO₂ on the polar faces of GaN", "model": "The clean cell has 266 atoms and is 11.5 × 11.5 Å in the plane. It repeats 12 Å of GaN and 13 Å of amorphous SiO₂, with no vacuum. In the plane the GaN has r²SCAN's lattice constant (a = 3.184 Å). The film is one small, fully bonded network of about 2.3 g/cm³, which stands in for the glass. Interface 1 has 12 Ga–O bonds to the film. Interface 2 has seven N–Si and four N–Ga bonds to the film, with four Ga atoms in the film beside it. Both faces' bonding was chosen by counting electrons, to fill every bond and to offset the crystal's polarisation. The cell has one threefold Ga atom and three threefold O atoms. The cell is one of 48 networks that were annealed by switching bonds under a model of springs, with six H atoms on chosen sorts of site. The learned potential PET-MAD relaxed the lowest, and r²SCAN chose among eight for a low energy, a clean gap, a small field in the channel and a usual density. The cell was aged until 47 anneals and pushes with PET-MAD proposed nothing that r²SCAN put 0.01 eV lower. r²SCAN then relaxed its atoms and its period. A real interface has many local structures, and this is only one.", "method": "Plane-wave PAW DFT in our DFT code, with waves that fade out about a cutoff of 510 eV and end at 561, the one k-point (¼, ¼, ¼) and 0.01 eV of Gaussian smearing. A model of springs sketched routes for this step, with its possible partners and the sides from which they meet. PET-MAD and another learned potential followed those, and proposed 6 routes. The meta-GGA r²SCAN took a single point at each one's top, and relaxed the ends of the lowest 5, with all atoms free in a fixed lattice. It ran a climbing-image nudged elastic band of five inner images on 1 of them. The screened hybrid HSE06 then relaxed that route's ends and band again. The values in the double range-separated hybrid HISS and the long-range corrected hybrid LC-ωPBE are single points on HSE06's structures. The values in r²SCAN+rVV10 and the GGA RPBE are single points on r²SCAN's structures. The periodic images of each stage's fitted dipole are removed by this study's own model of layered dielectrics. Every functional's start, top and end were solved with a search for lower electronic states. This is one step at one site of one model, and another mechanism can be lower. The energies have no vibrations, tunnelling or temperature.", "known_errors": "Against 10 measured activation energies of H₂'s reaction with dangling bonds and of the H's loss, with zero-point terms, HSE06 was 0.35 eV off on average (16% of their size). That missed our marks, but beat predicting no change between like cases. The others' mean misses were: HISS 0.36 eV (17%), r²SCAN 0.39 eV (18%). At the Si and Ge of a channel, its barriers counted from H₂ in the gas were on average 0.33 eV too low (21%), and its energies to free an H atom 0.48 eV too high (18%). Some of the measured barriers count from H₂ dissolved in the oxide, which could move that first error by 0.1 eV (6%) either way. Those are all in Si, SiGe, SiC or SiO₂, and no other material's, passivant's or step's energy was checked. In 162 cases drawn at random, a wider search from another seed found a top over 0.1 eV lower in r²SCAN for 11, by up to 1.05 eV (65% of its barrier). In 124 cases, VASP's r²SCAN barrier on the same structures differed by 0.01 eV on average (0.9%). A site alone was relaxed once from the clean stack's structure, with no search for lower forms. ", "notes": ["The path was begun for the named step, so a more direct one between these ends can be much lower.", "In HSE06 the step between the relaxed ends differs from its name, as F267–H268 is parted at both ends.", "In HSE06 and r²SCAN the H that is given off ends bonded to H155, and not as a free atom.", "In HSE06 the program warned that an end may lie above its minimum, which would make the barrier from it too low.", "In HSE06 and r²SCAN an atom over 5 Å away moves by over 0.4 Å between the ends, so the energies may include a change in the stack itself.", "In HSE06 the path passes a well of at least 0.27 eV, so it is more than one step, and only one of its tops was climbed.", "In HSE06 the path dips at least 0.27 eV under its start on that side of the top, so the barrier from that dip is higher.", "In r²SCAN the start reacted as it relaxed, so it was relaxed again with Ga138–F267 held apart, at about a learned potential's distance. It is no minimum, and energies that count from it depend on that distance.", "In r²SCAN the path passes a well of at least 0.86 eV, so it is more than one step, and only one of its tops was climbed.", "In r²SCAN the path dips at least 0.86 eV under its start on that side of the top, so the barrier from that dip is higher.", "The two paths differ in whether Ga138–F267 and F267–H268 change, so some of the functionals' spread may come from that.", "HSE06's start relaxed to another structure than r²SCAN's, with an atom over 0.7 Å away, so their reaction energies and the barriers from there can't be compared.", "In HSE06, HISS, LC-ωPBE, r²SCAN and r²SCAN+rVV10 the start has spin or a change of bonds elsewhere in the stack. Its energy then depends on this thin cell, so no barrier or reaction energy uses it.", "In RPBE the start has an electron in the stack's own bands, or on atoms further from the site. Its energy then may depend on this thin cell, so no barrier or reaction energy uses it."], "conventions": "The reaction energy is the end's less the start's. Each is this route's own local minimum, with the reactants or the products side by side, and their lowest form can lie well under it. Atoms keep their numbers in the clean stack, but for added ones and the site's own H, which follow those, and z runs across the layers. Each near atom is given in one periodic image, so a bond may cross the cell's edge. An IAO charge is an atom's charge in our DFT code's intrinsic atomic orbitals.", "bonds_in_HSE06": {"broken": ["Ga136–O153", "Ga138–F267", "Ga149–O152", "O259–H268"], "formed": ["Ga136–F267", "H155–H268"]}, "reverse_barrier_eV": {"HSE06": 0.95, "HISS": 0.94, "LC-ωPBE": 0.89, "r²SCAN": 0.87, "r²SCAN+rVV10": 0.87, "RPBE": 0.89}, "eV over the neutral dangling bond alone and HF in the gas": {"top": {"HSE06": 0.36, "HISS": 0.18, "LC-ωPBE": 0.16, "r²SCAN": 0.0, "r²SCAN+rVV10": -0.15, "RPBE": 0.63}, "end": {"HSE06": -0.59, "HISS": -0.76, "LC-ωPBE": -0.73, "r²SCAN": -0.87, "r²SCAN+rVV10": -1.02, "RPBE": -0.26}}, "eV over the neutral passivated site alone and a free H atom": {"top": {"HSE06": -0.3, "HISS": -0.3, "LC-ωPBE": -0.26, "r²SCAN": -0.53, "r²SCAN+rVV10": -0.59, "RPBE": -0.46}, "end": {"HSE06": -1.25, "HISS": -1.24, "LC-ωPBE": -1.16, "r²SCAN": -1.4, "r²SCAN+rVV10": -1.46, "RPBE": -1.34}}, "reaction_energy_between_the_separated_parts_eV": {"HSE06": 0.66, "HISS": 0.48, "LC-ωPBE": 0.42, "r²SCAN": 0.53, "r²SCAN+rVV10": 0.43, "RPBE": 1.09}, "agreement_of_the_functionals": "The hybrids' path and the others' join different structures, so their values can't be compared.", "paths": {"HSE06": {"distance_along_it_angstrom": [0.0, 2.73, 6.44, 8.64, 11.41, 14.01, 18.24], "uncorrected_energy_eV": [0.0, -0.27, 0.21, 0.38, 1.08, 0.25, 0.12], "lengths_angstrom": {"Ga136–O153": [2.15, 2.18, 2.74, 2.13, 2.96, 3.0, 3.05], "Ga136–F267": [3.57, 3.34, 1.93, 2.29, 1.77, 1.78, 1.77], "Ga138–F267": [1.83, 1.78, 2.86, 2.77, 3.25, 3.32, 3.23], "Ga149–O152": [2.17, 3.28, 3.3, 3.16, 3.08, 3.18, 3.1], "H155–H268": [2.15, 1.61, 4.29, 4.66, 3.02, 0.77, 0.78], "O259–H268": [1.01, 2.91, 3.16, 3.19, 2.31, 2.55, 2.72], "F267–H268": [1.48, 2.78, 1.42, 1.17, 2.73, 2.42, 4.44]}}, "r²SCAN": {"distance_along_it_angstrom": [0.0, 2.56, 4.75, 7.41, 9.77, 12.77, 15.0], "uncorrected_energy_eV": [0.0, -0.86, -0.08, -0.13, -0.31, 0.4, -0.46], "lengths_angstrom": {"Ga136–O153": [2.13, 2.18, 2.82, 2.2, 2.92, 2.98, 3.03], "Ga136–F267": [3.66, 3.42, 2.94, 2.21, 1.88, 1.78, 1.77], "Ga138–F267": [2.35, 1.81, 1.87, 3.27, 3.06, 3.26, 3.25], "Ga149–O152": [2.1, 3.47, 3.38, 2.13, 2.85, 3.02, 3.1], "H155–H268": [2.14, 2.39, 3.91, 4.71, 4.74, 1.79, 0.78], "O259–H268": [1.31, 2.8, 2.94, 3.54, 3.17, 2.06, 2.7], "F267–H268": [1.06, 1.91, 1.69, 0.98, 1.54, 3.11, 4.38]}}}, "hydrogen's_vibrations_in_r²SCAN": {"moving_atoms_with_all_others_held": ["H155", "H268"], "harmonic_modes_per_cm": {"start": [629, 760, 1049, 1300, 1735, 2112], "top": ["501i", 496, 572, 701, 892, 1883], "end": [401, 432, 626, 852, 1029, 3710]}, "zero_point_energy_to_add_eV": {"barrier": {"H": -0.188, "D": -0.133}, "reverse_barrier": {"H": -0.155, "D": -0.11}, "reaction_energy": {"H": -0.033, "D": -0.023}}}, "rates": {"about": "Estimates as (kT/h) exp(−barrier/kT), with any zero-point term above, and with no entropy or tunnelling. They are for atoms that already lie as at that end, so the supply of a reactant isn't in them. A barrier under 0.15 eV has none, nor has a path with no top between its ends, or an end that is held or that lies over a dip. The isotope ratio is from the harmonic partition functions of the modes above. An error of 0.1 eV is a factor of 18 at 125 °C, and of 6 at 400 °C.", "reverse at 125 °C": {"log10_per_second": {"HSE06": 2.9, "HISS": 3.0, "LC-ωPBE": 3.6, "r²SCAN": 3.9, "r²SCAN+rVV10": 3.9, "RPBE": 3.6}, "rate_over_that_with_D_for_every_moving_H": 4.3}, "reverse at 400 °C": {"log10_per_second": {"HSE06": 7.2, "HISS": 7.3, "LC-ωPBE": 7.6, "r²SCAN": 7.8, "r²SCAN+rVV10": 7.8, "RPBE": 7.6}, "rate_over_that_with_D_for_every_moving_H": 2.6}}, "electrons_in_HSE06": {"gap of GaN, eV": 3.21, "start": {"iao_charges": {"F267": -0.53, "H268": 0.42, "Ga138": 0.99}, "hirshfeld_spins": {"Ga144": 0.5}}, "top": {"iao_charges": {"F267": -0.54, "H268": 0.14, "Ga138": 0.8}, "hirshfeld_spins": {"H268": 0.43, "Ga138": 0.16, "N125": 0.08}, "localised orbitals over the valence edge of GaN": [{"eV": 1.29, "spin": "down", "filling": 0.0, "largest_shares": {"H268": 0.48, "Ga138": 0.1, "N125": 0.09}}]}, "end": {"iao_charges": {"F267": -0.54, "H268": 0.15, "Ga138": 0.61}, "hirshfeld_spins": {"Ga138": 0.52}, "localised orbitals over the valence edge of GaN": [{"eV": 2.26, "spin": "up", "filling": 1.0, "largest_shares": {"Ga138": 0.49, "N125": 0.08, "N124": 0.08, "N122": 0.07}}, {"eV": 4.39, "spin": "down", "filling": 0.0, "largest_shares": {"Ga138": 0.25, "Ga149": 0.09, "N124": 0.04, "N125": 0.04}}]}}, "ends_in_HSE06": {"start": [{"atom": "F267", "bonds_angstrom": {"Ga138": 1.827}}, {"atom": "H268", "bonds_angstrom": {"O259": 1.007}}, {"atom": "Ga138", "bonds_angstrom": {"F267": 1.827, "N124": 1.906, "N125": 1.911, "N122": 1.937}, "bond_angles_degrees": [92.5, 104.7, 109.7, 112.3, 116.3, 120.4]}], "end": [{"atom": "F267", "bonds_angstrom": {"Ga136": 1.769}}, {"atom": "H268", "bonds_angstrom": {"H155": 0.785}}, {"atom": "Ga138", "bonds_angstrom": {"N122": 1.967, "N124": 1.98, "N125": 2.002}, "bond_angles_degrees": [104.4, 105.0, 107.6]}]}, "near_atoms_in_HSE06_angstrom": {"start": {"H268": [-0.32, 1.07, 0.93], "Ga138": [-0.21, -0.12, -1.79], "O266": [0.67, -1.23, 2.11], "O259": [-0.11, 1.32, 1.88], "Si198": [-0.38, -0.19, 2.69], "F267": [-0.53, -0.07, 0.0], "N125": [0.35, 1.65, -2.25], "O151": [2.0, -1.98, -0.09], "O229": [1.86, 2.26, 0.46], "N124": [1.1, -1.38, -2.38], "N122": [-2.01, -0.71, -2.18], "H155": [-1.16, 2.79, -0.06], "Si197": [1.1, 2.63, 1.81], "O226": [-1.88, -0.69, 2.53], "Ga141": [-0.98, 2.91, -1.58], "O152": [-3.7, 1.89, -0.26], "Ga136": [-2.46, -2.57, -1.65], "Ga148": [-3.27, 0.71, -1.74], "O219": [0.23, 3.95, 1.71], "N121": [-0.97, -3.73, -2.07], "N123": [-2.66, 2.39, -2.46], "Ga110": [0.33, 1.67, -4.19], "Si189": [-3.48, -0.95, 2.67], "Ga107": [-1.94, -0.67, -4.2], "Ga109": [1.17, -1.41, -4.28], "N93": [-0.17, -0.12, -4.82], "O228": [-3.77, -2.45, 2.15], "O153": [-3.41, -3.78, -0.15], "O154": [-1.45, 5.62, 0.35], "Ga149": [-4.02, 3.48, -1.69], "Si185": [-4.53, -3.18, 0.92]}, "top, those over 0.1 Å from the start": {"H268": [0.0, 0.0, 0.0], "Ga138": [-0.11, -0.03, -1.81], "O266": [0.51, -1.15, 1.79], "O259": [-0.21, 1.31, 1.89], "Si198": [-0.51, -0.14, 2.58], "F267": [-1.89, -1.97, 0.09], "N125": [0.39, 1.75, -2.23], "O151": [2.0, -2.05, -0.16], "N124": [1.18, -1.3, -2.4], "N122": [-1.87, -0.54, -2.28], "Si197": [0.95, 2.49, 1.79], "O226": [-2.02, -0.68, 2.55], "O152": [-3.35, 1.37, 0.02], "Ga136": [-2.26, -2.36, -1.6], "Ga148": [-3.2, 0.74, -1.66], "N121": [-0.88, -3.66, -2.1], "N123": [-2.69, 2.48, -2.37], "Si189": [-3.56, -1.12, 2.75], "Ga107": [-1.86, -0.57, -4.23], "Ga109": [1.23, -1.34, -4.3], "N93": [-0.09, -0.03, -4.86], "O228": [-3.83, -2.63, 2.21], "O153": [-3.76, -4.29, 0.07], "O154": [-1.52, 5.51, 0.28], "Ga149": [-4.01, 3.71, -1.87], "Si185": [-4.68, -3.36, 1.04]}, "end, those over 0.1 Å from the start": {"H268": [-1.73, 2.44, 0.02], "Ga138": [-0.1, -0.07, -1.52], "O266": [0.54, -1.26, 1.88], "Si198": [-0.47, -0.2, 2.57], "F267": [-2.13, -1.98, 0.1], "N125": [0.39, 1.75, -2.21], "O151": [2.02, -2.1, -0.16], "N124": [1.18, -1.29, -2.4], "N122": [-1.85, -0.54, -2.28], "H155": [-1.13, 2.94, 0.12], "Si197": [0.97, 2.44, 1.81], "O226": [-1.99, -0.74, 2.54], "Ga141": [-0.96, 2.98, -1.78], "O152": [-3.29, 1.41, 0.02], "Ga136": [-2.27, -2.34, -1.62], "Ga148": [-3.18, 0.69, -1.66], "O219": [0.14, 3.83, 1.58], "N121": [-0.88, -3.66, -2.08], "N123": [-2.7, 2.49, -2.36], "Si189": [-3.54, -1.16, 2.72], "Ga107": [-1.83, -0.57, -4.21], "Ga109": [1.23, -1.33, -4.28], "N93": [-0.08, -0.04, -4.87], "O228": [-3.86, -2.67, 2.22], "O153": [-3.78, -4.36, 0.08], "O154": [-1.53, 5.41, 0.27], "Ga149": [-4.03, 3.73, -1.89], "Si185": [-4.7, -3.4, 1.03]}}, "other_routes_in_r²SCAN": ["Its end relaxed to quite another structure.", "Its end relaxed to quite another structure.", "Its start relaxed to the end's bonds, or most of the way and its end relaxed to quite another structure.", "Its end relaxed to quite another structure."], "run_times": ["r²SCAN relaxation in our DFT code (266 atoms): 59 s on 16 vCPUs (AMD EPYC).", "r²SCAN single point with a search for lower states in our DFT code, 6 runs (265 to 267 atoms): 150 to 439 s each on 16 vCPUs (AMD EPYC).", "sketches of the reaction's routes from a model of springs: 5 s on 2 vCPUs (AMD EPYC).", "searches for saddles and their ends with a learned potential, and not DFT (267 atoms): 251 s on one shared H100.", "r²SCAN single point in our DFT code, 6 runs (267 atoms): 98 to 306 s each on 16 vCPUs (AMD EPYC, Intel Xeon).", "r²SCAN relaxation of a reaction's end in our DFT code, 17 runs (265 to 267 atoms): 131 to 1,543 s each on 16 vCPUs (AMD EPYC, Intel Xeon).", "search of the reaction's routes with the learned potential PET-MAD (267 atoms): 1,562 s on 16 vCPUs (AMD EPYC).", "r²SCAN elastic band in our DFT code (267 atoms): 4,600 s on 32 vCPUs (AMD EPYC).", "HSE06 relaxation in our DFT code (266 atoms): 371 s on 16 vCPUs (AMD EPYC).", "HSE06 single point with a search for lower states in our DFT code, 2 runs (265 to 266 atoms): 35 to 41 s each on one H200.", "HSE06 relaxation of a reaction's end in our DFT code, 3 runs (266 to 267 atoms): 17 to 40 s each on one H100.", "HSE06 elastic band in our DFT code (267 atoms): 855 s on one H100.", "HSE06 single point with a search for lower states in our DFT code, 4 runs (266 to 267 atoms): 39 to 57 s each on one H100.", "HSE06 relaxation of a reaction's end in our DFT code (265 atoms): 22 s on one H200.", "HISS single point with a search for lower states in our DFT code, 4 runs (266 to 267 atoms): 56 to 75 s each on one H100.", "HISS single point with a search for lower states in our DFT code, 2 runs (265 to 266 atoms): 51 to 93 s each on one H200.", "RPBE single point with a search for lower states in our DFT code, 6 runs (265 to 267 atoms): 166 to 436 s each on 16 vCPUs (AMD EPYC, Intel Xeon).", "r²SCAN+rVV10 single point with a search for lower states in our DFT code, 6 runs (265 to 267 atoms): 204 to 657 s each on 16 vCPUs (AMD EPYC, Intel Xeon).", "LC-ωPBE single point with a search for lower states in our DFT code, 4 runs (266 to 267 atoms): 81 to 100 s each on one H100.", "LC-ωPBE single point with a search for lower states in our DFT code, 2 runs (265 to 266 atoms): 81 to 86 s each on one H200.", "r²SCAN displacements of hydrogen in our DFT code, 3 runs (267 atoms): 664 to 775 s each on 16 vCPUs (AMD EPYC)."]}